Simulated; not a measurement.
{"step": "Si3H8* → SiH3SiHSiH3* + H*", "covered_by": "N(CH3)2*, 5 in the cell, or 4.0 a nm²", "face": "tetragonal MoSi₂(112)", "about": "Part of a network of reactions for the thermal atomic layer deposition of MoSi2 on itself. The slab was cut from the crystal at rev-vdW-DF2's lattice (a = 3.215, c = 7.867 Å), and is 8.3 Å thick, with its lowest 57% of atoms held and Si outermost. In rev-vdW-DF2 it had the lowest surface energy of 19 endings of 9 low-index faces that aren't polar, each in its smallest cell, at chemical potentials midway between those of the film's equilibria with its two neighbouring solids. In rev-vdW-DF2's tests of this slab with Cl, CO and an adatom, a finer k-mesh than the energies' moved an energy of adsorption by up to 0.02 eV (1.8%), a wider cell (where the site was the same) by 0.03 eV (2.3%), and more held layers by 0.09 eV (7.4%), where the percentages are of those energies' mean size. Its outer atoms shift off their symmetric places, in patterns that lie within 0.02 eV a cell of one another. The film is taken to be this form of the crystal, though it may grow in another, or be amorphous.", "method": "Plane-wave PAW DFT in our DFT code. rev-vdW-DF2 made the structures and vibrations, from starts that learned potentials proposed, and r²SCAN+rVV10, optB88-vdW and RPBE are single points on those structures. optB88-vdW is close kin to rev-vdW-DF2, so their agreement shows little. RPBE has no dispersion, so it binds large fragments too weakly, to the slab and to each other. A star marks what is adsorbed. Energies are electronic, with no zero-point energy unless they say so. PET-MAD ran with D3 dispersion. The slab is Mo24Si60, with its lowest 48 atoms held, in a cell of 1.24 nm² by 30 Å, with a dipole correction. Its k-mesh is 2×2 shifted for structures and 3×3 for energies, which are extrapolated from a Gaussian smearing of 0.2 eV. Each energy had a search for lower electronic states. rev-vdW-DF2's also tested for a magnet, and the other methods have spin only where it found one. In a bond or a structure the slab's atoms are marked (s) and the layer's (l), and z is from the slab's highest atom under the layer alone. Atoms count as bonded within 1.22 times the sum of their covalent radii plus 0.1 Å, and hollows of different stacking aren't told apart. Wavenumbers are with the slab held still, so by the reduced mass the stretch of a bond to one of its atoms is too low, by up to about half where that atom is much the lighter. The layer is held still too, so the stretch of a heavy atom's bond to one of its light atoms can be several times too low. The layer's copies are spectators, and whatever the equation names is added to them. Every structure has that same count, which stay whole on the slab but are arranged anew, and its energy is taken against the layer alone, as its own search arranged it, which needn't be the lowest way. What is added can squeeze the spectators into the rest of a small cell, which can cost more than on a wide face at this coverage. Only a metal atom that is added, bare or in a complex, may bond to spectators, and not if one of its ligands is their like. Any other bond to one counts as another species, and so as another step. Whether such a layer would form, or last at a process's temperature, isn't tested here. Each reactant and product is at its lowest found, in a cell of its own with the whole layer. But Si3H8* was sought by landing the free molecule, so a lower form may lie behind a barrier. A path may pass through such a form, and the values still count from the given one.", "the_layer_alone_in_rev-vdW-DF2": {"copies_by_their_bonds": {"N to 1 Si": 5}}, "search": "The learned potential PET-MAD began 18 scans and 40 guesses with the bonds half made, tried tops in 112 further arrangements of the spectators, and refined the lowest. DFT tried 2 of its lowest paths, and a lower one may exist. Moves between sites, of the spectators too, are taken to be faster than the step.", "known_errors": ["Against 15 barriers of small molecules on Ru, Rh, Ir and NiAl, derived from measurements (three are those of functionals that match molecular beams, one of them RPBE), the mean absolute error was 0.41 eV (46% of the mean size) in rev-vdW-DF2, 0.50 (55%) in r²SCAN+rVV10, 0.35 (39%) in optB88-vdW and 0.16 (18%) in RPBE. On average rev-vdW-DF2 put the 7 from the gas 0.56 eV (77%) too low, the 5 splittings on the surface 0.29 eV (31%) too low and the 3 recombinations 0.28 eV (22%) too high. In rev-vdW-DF2, 29 differences between them of over 0.2 eV (0.87 on average) were 58% off, and 86% had the right sign. So rev-vdW-DF2 missed our pass mark (0.2 eV and 25%, with differences under 50% off and 85% right in sign). RPBE met it. Trends between faces are barely tested. No measured case had a halogen, a precursor or a large ligand, or was on Mo or a silicide.", "That check is of clean faces. Among spectators only two values were checked, water's binding among O on Ru and CO's barrier to burning among O on Rh (with 0.44 of a layer, against the measured 0.5), and the mean absolute error was 0.18 eV (20% of the mean size) in rev-vdW-DF2, 0.33 (37%) in r²SCAN+rVV10, 0.18 (21%) in optB88-vdW and 0.27 (30%) in RPBE. These are too few for a pass.", "A lower arrangement may exist. A fragment that is no step's reactant has seldom had such a start.", "Of 161 random states and tops on covered faces, a search twice as long from another seed found one lower by over 0.1 eV for 29 (18%), by 1.12 eV at most, and only a higher one for 25. It found one for 1 of the 2 that had none.", "In 14 random cases with no spin in the narrower cells, VASP's r²SCAN+rVV10 gave the saddles' heights over their two ends within 0.008 eV of this program's on average (1.0% of their mean size), and 0.04 eV at worst."], "outcome": "The top is a saddle that was converged on DFT's forces, with a negative curvature along its mode. DFT relaxations from its two sides gave the structures before and after it. Those could stop at 0.05 eV/Å, so either may be a shelf and no true minimum.", "top_above_the_reactants_eV": {"covered": {"rev-vdW-DF2": 1.18, "r²SCAN+rVV10": 1.15, "optB88-vdW": 1.26, "RPBE": 2.31, "range": "1.16 eV, 79% of their mean size (0.11 eV without RPBE)"}, "clean": {"rev-vdW-DF2": 0.38, "r²SCAN+rVV10": 0.33, "optB88-vdW": 0.46, "RPBE": 0.43}}, "top_above_the_free_molecule_eV": {"covered": {"rev-vdW-DF2": 0.73, "r²SCAN+rVV10": 0.68, "optB88-vdW": 0.65, "RPBE": 2.66, "range": "2.01 eV, 170% of their mean size (0.08 eV without RPBE)", "signs": "agree"}, "clean": {"rev-vdW-DF2": -0.16, "r²SCAN+rVV10": -0.19, "optB88-vdW": -0.18, "RPBE": 0.7}}, "top_above_the_products_eV": {"covered": {"rev-vdW-DF2": 1.26, "r²SCAN+rVV10": 1.3, "optB88-vdW": 1.33, "RPBE": 1.28, "range": "0.07 eV, 5% of their mean size (0.07 eV without RPBE)"}, "clean": {"rev-vdW-DF2": 1.6, "r²SCAN+rVV10": 1.71, "optB88-vdW": 1.67, "RPBE": 1.65}}, "reaction_energy_eV": {"covered": {"rev-vdW-DF2": -0.08, "r²SCAN+rVV10": -0.15, "optB88-vdW": -0.07, "RPBE": 1.03, "range": "1.18 eV, 355% of their mean size (0.08 eV without RPBE)", "signs": "differ, but only by RPBE's"}, "clean": {"rev-vdW-DF2": -1.22, "r²SCAN+rVV10": -1.37, "optB88-vdW": -1.2, "RPBE": -1.22}}, "rise_of_the_top_from_the_clean_face_eV": {"rev-vdW-DF2": 0.9, "r²SCAN+rVV10": 0.87, "optB88-vdW": 0.83, "RPBE": 1.95, "range": "1.12 eV, 98% of their mean size (0.07 eV without RPBE)", "signs": "agree"}, "rates": {"about": "By transition-state theory, at kT/h over the highest in free energy of the top and the two sides, with no tunnelling, diffusion or count of equivalent paths. Where two fragments meet, a constant is per site, and is to be multiplied by both coverages. The adsorbate's atoms vibrate harmonically on a rigid slab, with imaginary modes and those under 50 cm⁻¹ raised to that, which understates the entropy of what is loosely bound. They leave out the layer's own vibrations and the entropy of its arrangements.", "°C": [200, 300, 400], "forward": {"rev-vdW-DF2_zero_point_change_to_the_top_eV": -0.09, "rev-vdW-DF2_prefactor_over_the_top_at_300_°C_per_s": "1.7e+11", "log10_rate_constant_per_s": {"rev-vdW-DF2": [-0.3, 1.7, 3.1], "r²SCAN+rVV10": [-0.1, 1.9, 3.3], "optB88-vdW": [-1.2, 1.0, 2.5], "RPBE": [-12.4, -8.2, -5.3], "range": [12.3, 10.1, 8.6], "range_without_RPBE": [1.1, 0.9, 0.8]}}, "backward": {"rev-vdW-DF2_zero_point_change_to_the_top_eV": -0.12, "rev-vdW-DF2_prefactor_over_the_top_at_300_°C_per_s": "1.6e+13", "log10_rate_constant_per_s": {"rev-vdW-DF2": [1.0, 3.2, 4.7], "r²SCAN+rVV10": [0.5, 2.8, 4.4], "optB88-vdW": [0.2, 2.6, 4.2], "RPBE": [0.7, 3.0, 4.6], "range": [0.8, 0.6, 0.5], "range_without_RPBE": [0.8, 0.6, 0.5]}}, "from_the_gas": {"about": "Of an ideal gas that is trapped at every collision, and then either leaves or takes this step, on 15 sites a nm². It assumes a free way to where the path begins, which may be a ready hole in the layer, so the real chance may be orders of magnitude lower.", "collisions_per_site_and_s_at_10_Pa": [8400.0, 7600.0, 7000.0], "log10_chance_per_collision_if_the_way_in_is_free": {"rev-vdW-DF2": [-13.0, -11.6, -10.6], "r²SCAN+rVV10": [-12.5, -11.1, -10.2], "optB88-vdW": [-12.1, -10.8, -9.9], "RPBE": [-33.5, -28.5, -25.0], "range": [21.4, 17.7, 15.1], "range_without_RPBE": [0.9, 0.8, 0.7]}}}, "in_rev-vdW-DF2": {"apart": {"Si3H8*": "it lies clear of the slab", "H*": "H to 1 Si", "SiH3SiHSiH3*": "Si to 1 Si"}, "along_the_path": {"before": {"eV_against_the_top_on_the_structures_mesh": -1.08, "parting_Si5–H6_Å": 1.5, "bonded": "it lies clear of the slab"}, "top": {"eV_against_the_top_on_the_structures_mesh": 0.0, "parting_Si5–H6_Å": 1.77, "bonded": "Si to 1 Si; H to 1 Si"}, "after": {"eV_against_the_top_on_the_structures_mesh": -0.52, "parting_Si5–H6_Å": 3.17, "bonded": "Si to 1 Si; H to 1 Si"}}, "at_the_top": {"bonds_to_the_slab_Å": {"Si5–Si(s)": [2.58], "H6–Si(s)": [1.81]}, "own_bonds_Å": {"Si1–H2": 1.49, "Si1–H3": 1.5, "Si1–H4": 1.5, "Si1–Si5": 2.37, "Si5–H6": 1.77, "Si5–H7": 1.49, "Si5–Si8": 2.38, "Si8–H9": 1.5, "Si8–H10": 1.5, "Si8–H11": 1.5}, "bader_charge_e": -0.31, "bader_charges_e": {"Si1": 1.86, "Si5": 0.92, "Si8": 1.84}, "work_function_eV": {"the_layer_alone": 3.76, "with_it": 4.19}, "wavenumbers_cm-1": "409i 60 84 107 112 139 167 200 224 255 381 391 442 471 485 525 597 680 730 813 855 879 898 907 915 925 2087 2109 2125 2140 2149 2170 2174", "to_the_nearest_spectators_Å": ["H7–H(l) 1.80", "H2–H(l) 2.05", "H11–H(l) 2.22"], "structure_Å": "Si1 0.00 0.00 3.05; H2 0.00 1.07 2.01; H3 0.41 0.59 4.37; H4 -1.40 -0.51 3.21; Si5 1.30 -1.82 2.26; H6 1.48 -3.08 1.04; H7 2.73 -1.39 2.21; Si8 1.15 -2.95 4.35; H9 2.31 -2.46 5.16; H10 -0.10 -2.51 5.05; H11 1.17 -4.44 4.39; Si(s) 0.47 -1.24 -0.11; Si(s) 1.27 -3.82 -0.60; H(l) 3.50 0.24 2.32; H(l) -0.08 3.12 2.03; H(l) 0.72 -6.31 3.29"}}, "notes": ["In RPBE the reactant lies above the free molecule at this structure, so barriers and rates from that state mean little there."], "run_times": ["a search for a fragment's layers with the learned potential PET-MAD (165 atoms): 3,953 s on 16 vCPUs (AMD EPYC).", "anneals by molecular dynamics, and relaxations with a learned potential, and not DFT (129 atoms): 100 s on one shared H100.", "relaxations with a learned potential, and not DFT (129 atoms): 2 s on one shared H100.", "rev-vdW-DF2 relaxation of a slab in our DFT code, 5 runs (129 atoms): 160 to 593 s each on 16 vCPUs (AMD EPYC, Intel Xeon).", "rev-vdW-DF2 single point on a slab in our DFT code, with a search for lower electronic states, 4 runs (129 to 140 atoms): 21 to 335 s each on 16 vCPUs (AMD EPYC).", "a search for a fragment's poses with the learned potential PET-MAD (95 atoms): 628 s on 16 vCPUs (AMD EPYC).", "a search for a step's saddles with the learned potential PET-MAD, 2 runs (95 to 140 atoms): 1,025 to 2,817 s each on 16 vCPUs (AMD EPYC).", "a search for a fragment's poses among spectators with the learned potential PET-MAD (140 atoms): 833 s on 16 vCPUs (AMD EPYC).", "rev-vdW-DF2 search for a saddle and its ends in our DFT code, with the learned potential PET-MAD choosing the steps (140 atoms): 2,774 s on 16 vCPUs (Intel Xeon).", "r²SCAN+rVV10 single point on a slab in our DFT code, with a search for lower electronic states, 2 runs (129 to 140 atoms): 206 to 595 s each on 16 vCPUs (Intel Xeon).", "optB88-vdW single point on a slab in our DFT code, with a search for lower electronic states, 2 runs (129 to 140 atoms): 48 to 72 s each on 16 vCPUs (AMD EPYC).", "RPBE single point on a slab in our DFT code, with a search for lower electronic states, 2 runs (129 to 140 atoms): 40 to 71 s each on 16 vCPUs (AMD EPYC, Intel Xeon).", "rev-vdW-DF2 force constants of an adsorbate by finite differences in our DFT code, 2 runs (140 atoms): 634 to 1,484 s each on 16 vCPUs (Intel Xeon)."]}